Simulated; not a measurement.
{"formula": "BaCrSbO6", "space_group": "P312", "property": "magnetic ground state among collinear orders", "method": {"name": "r²SCAN+U (U = 1 eV on Cr)", "program": "dft", "known_error": "On oxides and halides with a U in our tests, it told rightly whether a magnet has a net moment or is an antiferromagnet in 158 of 184, missed measured ordered moments by 0.3 μB on average, and gave an order to 10 of 11 that really have none. Its competing phases and elements may have used any of our builds. Put on one zero, their energies agreed within 0.13 meV per atom in nine of ten, but about one magnetic run in fifty ended in another state."}, "notes": ["The moments are spins alone, and a site's is that within a sphere whose radius is about 0.4 of its atom's shortest bond.", "The values with spin–orbit coupling rest on a further run, with no atom moved and the spins started along c. All the others leave it out.", "In our tests on oxides, the gap in r²SCAN with a U missed measured ones by 0.5 eV on average, and was about as often too wide as too narrow."], "caution": "Some of these results are doubtful; see the notes after them.", "values": {"magnetic_order": "antiferromagnetic", "kind_of_order_is_decided_in_this_method": true, "net_moment_μB_per_formula_unit": 0.0, "site_moments_μB": {"Cr": [1.02, -1.02], "O": [0.04, -0.04]}, "with_spin_orbit": {"sizes_of_spin_moments_μB": {"Cr": 1.02}}, "without_it_on_the_same_k_points": {"sizes_of_spin_moments_μB": {"Cr": 1.02}}, "list_of_orders": [{"order": "the ground state's order (spins opposed in 2/3 of the Cr–Cr pairs at 5.18 Å and all at 5.69 Å)", "energy_meV_per_magnetic_atom": -0.6}, {"order": "spins opposed in 2/3 of the Cr–Cr pairs at 5.18 Å and none at 5.69 Å", "energy_meV_per_magnetic_atom": -0.3}, {"order": "spins opposed in none of the Cr–Cr pairs at 5.18 Å and all at 5.69 Å", "energy_meV_per_magnetic_atom": -0.2}, {"order": "parallel spins", "energy_meV_per_magnetic_atom": 0}]}, "structure": {"cell": {"a": 5.184, "c": 5.689}, "sites": [["Ba", "1a", 0, 0, 0], ["Cr", "1d", "1/3", "2/3", 0.5], ["Sb", "1f", "2/3", "1/3", 0.5], ["O", "6l", 0.0158, 0.4114, 0.306]], "relaxed_in": "r²SCAN+U (U = 1 eV on Cr)", "starting_structure": "a calculated one from the Alexandria database"}, "ground_state": {"method": "r²SCAN+U", "program": "dft", "energy_above_hull_meV_per_atom": 173}, "notes_on_the_results": {"notes": ["By their coarse meshes of k-points, the list's energies can be several meV off.", "The lowest orders that were compared lie within 1 meV per magnetic atom of each other, so in this method the crystal would order only below about 10 K, if at all, unless other pairs of spins couple more strongly.", "Spins are opposed in 2/3 of the Cr–Cr pairs at 5.18 Å and in all at 5.69 Å. The spins form alternating (101) layers, 3.5 Å apart.", "This is the lowest state found from five collinear starts. The list's distances and energies, per Cr, are from rougher runs with fewer k-points, on the structure relaxed from parallel spins. With the full k-points, and relaxed only where that promised a gain, this state lies 0.6 meV per Cr below parallel spins. Relaxing this order promised next to no gain, so its structure is the one to which the parallel start relaxed. The list leaves out the state without moments, which lies at +719.", "The electrons with a U may settle in several states, and this is the lowest that a search found in this cell."]}}